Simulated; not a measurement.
{"formula": "Pd9Ga2Sn", "space_group": "P4/mmm", "property": "orbital make-up of the electronic states", "method": {"name": "r²SCAN, with Löwdin's projections of the states", "program": "our DFT code", "known_error": "In our tests on 61 crystals, our DFT code and VASP agreed within 0.05 eV on a centre and 1 point on a share nine times in ten, but another choice of orbitals often changes a share by 10 to 60% of itself, and typically moves a centre by 0.1 eV, or by 0.3 for an early metal's d and 0.7 for a metal's p."}, "notes": ["Our DFT code projects the states on free atoms' orbitals, made orthogonal by Löwdin's method, and our own script averages over energy, so counts and shares are approximate.", "A shell's centre is the mean energy of the middle 80% of its filled states, over all its element's atoms, and its marks are the means around their 10% and 90% points. Its count includes its share of the bonds, so a formally empty shell has one too.", "Energies are from the Fermi level, and states are counted down to −12 eV, or −17 for Ga 4s, Ga 4p, Sn 5s and Sn 5p. A shell may have gaps between its marks, so its centre is a mean and needn't be a level. Weight in a distant band can pull a mark far out, and the centre too.", "Densities of states are of both spins, and are converged to about 5%, except beside narrow peaks and in dips. Those at the Fermi level are averaged over about 0.1 eV, so beside a steep edge they take in its tail.", "The rest of the states lies in shells that aren't named, such as most elements' outer s, or in no orbital, as between the atoms. Most metals' empty p shells aren't projected on, so their neighbours' counts and shares take in part of that weight.", "These states are calculated without spin–orbit coupling, which would split Sn 5p."], "values": {"filled_shells": {"Pd 4d": {"electrons_per_atom": 9.3, "centre_eV": -2.68, "lower_mark_eV": -4.6, "upper_mark_eV": -0.8}, "Ga 4s": {"electrons_per_atom": 1.2, "centre_eV": -6.4, "lower_mark_eV": -8.2, "upper_mark_eV": -0.6}, "Ga 4p": {"electrons_per_atom": 1.9, "centre_eV": -3.81, "lower_mark_eV": -5.7, "upper_mark_eV": -1.3}, "Sn 5s": {"electrons_per_atom": 1.4, "centre_eV": -7.6, "lower_mark_eV": -9.6, "upper_mark_eV": -0.7}, "Sn 5p": {"electrons_per_atom": 2.4, "centre_eV": -4.23, "lower_mark_eV": -5.8, "upper_mark_eV": -1.4}}, "states_at_the_fermi_level_per_eV_per_atom": 0.77, "mean_states_per_eV_per_atom_in_ranges_from_the_fermi_level": {"−1.5 to 0 eV": 1.24, "−0.3 to 0 eV": 0.97, "0 to 0.3 eV": 0.49, "0 to 1.5 eV": 0.26}, "shares_at_the_fermi_level_percent": {"Pd 4d": 77, "Ga 4s": 5, "Ga 4p": 4, "Sn 5p": 2, "Sn 5s": 2, "the rest": 10}, "states_at_the_fermi_level_per_eV_per_atom_of_its_element": {"Pd 4d": 0.79, "Ga 4s": 0.22, "Ga 4p": 0.17, "Sn 5s": 0.17, "Sn 5p": 0.22}}, "structure": {"cell": {"a": 3.939, "c": 11.695}, "sites": [["Pd", "1a", 0, 0, 0], ["Pd", "2e", 0, 0.5, 0.5], ["Pd", "2g", 0, 0, 0.3369], ["Pd", "4i", 0, 0.5, 0.1744], ["Ga", "2h", 0.5, 0.5, 0.3386], ["Sn", "1c", 0.5, 0.5, 0]], "relaxed_in": "r²SCAN", "starting_structure": "a calculated one from the Alexandria database"}, "ground_state": {"method": "r²SCAN", "program": "our DFT code", "energy_above_hull_meV_per_atom": 47, "magnetic_order": "none"}, "notes_on_the_results": {"notes": ["Within 1.5 eV of the Fermi level the density of states, per eV and atom and averaged over about 0.1 eV, is highest (2.03) at the lower end of that range. Within 1.5 eV of the Fermi level it is lowest (0.059) at +0.65 eV."]}, "run_times": {"this_property": ["Our DFT code, r²SCAN single point with density of states (12 atoms, 243 k-points, 1,734-point k-mesh for the density of states): 19 s on 16 vCPUs (AMD EPYC)."]}}